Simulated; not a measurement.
{"formula": "Mg3CuGa2", "space_group": "Pnma", "property": "orbital make-up of the electronic states", "method": {"name": "r²SCAN, with Löwdin's projections of the states", "program": "our DFT code", "known_error": "In our tests on 61 crystals, our DFT code and VASP agreed within 0.05 eV on a centre and 1 point on a share nine times in ten, but another choice of orbitals often changes a share by 10 to 60% of itself, and typically moves a centre by 0.1 eV, or by 0.3 for an early metal's d and 0.7 for a metal's p."}, "notes": ["Our DFT code projects the states on free atoms' orbitals, made orthogonal by Löwdin's method, and our own script averages over energy, so counts and shares are approximate.", "A shell's centre is the mean energy of the middle 80% of its filled states, over all its element's atoms, and its marks are the means around their 10% and 90% points. Its count includes its share of the bonds, so a formally empty shell has one too.", "Energies are from the Fermi level, and states are counted down to −12 eV, or −17 for Ga 4s and Ga 4p. A shell may have gaps between its marks, so its centre is a mean and needn't be a level. Weight in a distant band can pull a mark far out, and the centre too.", "Densities of states are of both spins, and are converged to about 5%, except beside narrow peaks and in dips. Those at the Fermi level are averaged over about 0.1 eV, so beside a steep edge they take in its tail.", "The rest of the states lies in shells that aren't named, such as most elements' outer s, or in no orbital, as between the atoms. Most metals' empty p shells aren't projected on, so their neighbours' counts and shares take in part of that weight."], "values": {"filled_shells": {"Cu 3d": {"electrons_per_atom": 9.8, "centre_eV": -3.55, "lower_mark_eV": -4.2, "upper_mark_eV": -2.7}, "Ga 4s": {"electrons_per_atom": 1.6, "centre_eV": -6.39, "lower_mark_eV": -8.7, "upper_mark_eV": -1.9}, "Ga 4p": {"electrons_per_atom": 3.3, "centre_eV": -2.67, "lower_mark_eV": -5.7, "upper_mark_eV": -0.5}}, "states_at_the_fermi_level_per_eV_per_atom": 0.27, "mean_states_per_eV_per_atom_in_ranges_from_the_fermi_level": {"−1.5 to 0 eV": 0.35, "−0.3 to 0 eV": 0.3, "0 to 0.3 eV": 0.28, "0 to 1.5 eV": 0.3}, "shares_at_the_fermi_level_percent": {"Ga 4p": 63, "Ga 4s": 6, "Cu 3d": 5, "the rest": 26}, "states_at_the_fermi_level_per_eV_per_atom_of_its_element": {"Cu 3d": 0.075, "Ga 4s": 0.051, "Ga 4p": 0.52}}, "structure": {"cell": {"a": 10.562, "b": 4.26, "c": 9.613}, "sites": [["Mg", "4c", 0.0396, 0.25, 0.1274], ["Mg", "4c", 0.2169, 0.25, 0.8261], ["Mg", "4c", 0.3535, 0.25, 0.0964], ["Cu", "4c", 0.1105, 0.25, 0.4054], ["Ga", "4c", 0.3123, 0.25, 0.5284], ["Ga", "4c", 0.4866, 0.25, 0.8274]], "relaxed_in": "r²SCAN", "starting_structure": "a calculated one from the Alexandria database"}, "ground_state": {"method": "r²SCAN", "program": "our DFT code", "energy_above_hull_meV_per_atom": 42, "magnetic_order": "none"}, "notes_on_the_results": {"notes": ["Within 1.5 eV of the Fermi level the density of states, per eV and atom and averaged over about 0.1 eV, is highest (0.39) at the lower end of that range. Within 1.5 eV of the Fermi level it is lowest (0.27) at +0.05 eV."]}, "run_times": {"this_property": ["Our DFT code, r²SCAN single point with density of states (24 atoms, 128 k-points, 784-point k-mesh for the density of states): 87 s on 16 vCPUs (Intel Xeon)."]}}